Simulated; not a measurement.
{"formula": "Cu5AgAl2", "space_group": "Pbam", "property": "relaxed structure and formation energy", "method": {"name": "r²SCAN", "program": "dft", "known_error": "On alloys and other crystals with few anions or none in our tests, it missed measured formation enthalpies by 0.05 eV per atom and volumes by 1.5% on average. Its competing phases and elements may have used any of our builds. Put on one zero, their energies agreed within 0.13 meV per atom in nine of ten, but about one magnetic run in fifty ended in another state."}, "notes": ["A learned potential took the relaxation's first steps, and DFT finished it. No distortion of lower symmetry was looked for, except any that an order of spins or orbitals brings, so the crystal may be unstable against one.", "The hull is built from a list of measured and predicted phases of these elements, in the same method. Most of those were relaxed by a learned potential and then loosely by DFT, which in a few left the potential's cell as it was.", "In our tests the cohesive energies of 22 transition metals missed by 0.4 eV per atom on average, and a compound carries its elements' errors in proportion.", "The states at the Fermi level are averaged over about 0.1 eV.", "A label such as Cu1 counts that element's sites, in the structure's order.", "The formation energy is relative to fcc Cu, fcc Ag and fcc Al.", "Our list of phases has no other structure of this formula, so none was compared."], "structure": {"cell": {"a": 5.284, "b": 10.552, "c": 3.689}, "sites": [["Cu", "2a", 0, 0, 0], ["Cu", "4g", 0.0079, 0.2453, 0], ["Cu", "4h", 0.247, 0.1293, 0.5], ["Ag", "2c", 0, 0.5, 0], ["Al", "4h", 0.2366, 0.8699, 0.5]], "relaxed_in": "r²SCAN", "before_relaxation": {"source": "a calculated one from the Alexandria database", "space_group": "Pbam", "cell": {"a": 5.343, "b": 10.612, "c": 3.755}, "sites": [["Cu", "2a", 0, 0, 0], ["Cu", "4g", 0.0068, 0.2451, 0], ["Cu", "4h", 0.2459, 0.1294, 0.5], ["Ag", "2c", 0, 0.5, 0], ["Al", "4h", 0.237, 0.8711, 0.5]]}}, "values": {"formation_energy_eV_per_atom": -0.121, "energy_above_hull_meV_per_atom": 70, "cohesive_energy_eV_per_atom": 3.81, "band_gap_eV": 0.0, "states_at_fermi_level_per_eV_per_atom": 0.29, "unenhanced_sommerfeld_coefficient_mJ_per_K2_per_mol_of_atoms": 0.67, "density_g_per_cm3": 7.74, "volume_Å3_per_atom": 12.86, "magnetic_order": "none", "dimensions_of_bonding": 3, "is_polar": false, "nearest_neighbours_Å": {"Cu–Al": 2.54, "Cu–Cu": 2.55, "Cu–Ag": 2.64}, "neighbours": {"Cu1": "6 Cu (2 at 2.59 and 4 at 2.64 Å), 4 Al at 2.62 Å and 2 Ag at 2.64 Å [cuboctahedron]", "Cu2": "7 Cu at 2.55 to 2.66 Å, 4 Al (2 at 2.56 and 2 at 2.64 Å) and 1 Ag at 2.69 Å [cuboctahedron]", "Cu3": "4 Al at 2.54 to 2.74 Å, 6 Cu (2 at 2.55, 2 at 2.64 and 2 at 2.66 Å) and 2 Ag at 2.66 Å [cuboctahedron]", "Ag": "8 Cu (2 at 2.64, 4 at 2.66 and 2 at 2.69 Å) and 4 Al at 2.69 Å [cuboctahedron]", "Al": "10 Cu at 2.54 to 2.74 Å and 2 Ag at 2.69 Å [cuboctahedron]"}, "shortest_distances_of_other_pairs_Å": {"Al–Al": 3.66, "Ag–Ag": 3.69}, "lowest_mixture_of_other_formulas": [{"formula": "Cu9Al4", "space_group": "P-43m", "share_of_atoms": 0.542, "formation_energy_eV_per_atom": -0.23, "structure_is_from": "the Materials Project"}, {"formula": "Cu3Al", "space_group": "Pmmn", "share_of_atoms": 0.333, "formation_energy_eV_per_atom": -0.199, "structure_is_from": "the Materials Project"}, {"formula": "Ag", "share_of_atoms": 0.125}], "energy_above_that_mixture_meV_per_atom": 70}, "notes_on_the_results": {"notes": ["No lower state came from starting with parallel spins."]}, "run_times": {"relaxation_and_ground_state": ["The learned potential PET-MAD, first guess at the structure, which DFT may not use (16 atoms): 11 s on 4 vCPUs (AMD EPYC).", "r²SCAN single point, 2 runs (16 atoms): 20 s (180 k-points, light settings) and 21 s (48 k-points, spin-polarised) on 4 vCPUs (Intel Xeon).", "r²SCAN single point, 3 runs (16 atoms): from 14 s (420 k-points) to 17 s (180 k-points, spin-polarised, light settings) on 16 vCPUs (Intel Xeon), summing to 48 s.", "r²SCAN relaxation, 2 runs (16 atoms): 28 s (180 k-points, 6 steps) and 42 s (420 k-points, 8 steps) on 16 vCPUs (Intel Xeon).", "r²SCAN single point with band energies (16 atoms, 216 k-points, bands at 203 k-points): 25 s on 16 vCPUs (Intel Xeon).", "Together these used 42 vCPU-minutes."]}}